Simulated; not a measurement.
{"formula": "GeS2", "space_group": "Fdd2", "property": "quasiparticle band gap", "method": {"name": "G₀W₀ from r²SCAN, without phonons or spin–orbit coupling, but for the values that name the coupling", "program": "dft", "known_error": "In our tests on 44 semiconductors without heavy atoms, none an oxide, G₀W₀ from r²SCAN missed the measured band gap by 0.15 eV on average, and was more often too wide."}, "notes": ["For the gap with spin–orbit coupling, each band edge is moved as the coupling moves it in r²SCAN.", "Excitons absorb light below this gap: by some tens of meV in a covalent semiconductor, by up to several tenths of an eV in an oxide, and by 1 to 4 eV where molecular ions or separate groups, such as NO₂⁻ or VO₄³⁻, hold them.", "The DFT code gives the quasiparticle levels, and our own scripts extrapolate them in plane waves and k-points and interpolate them onto a denser mesh of k-points.", "Coordinates of k are in the reciprocal axes of the conventional cell."], "structure": {"cell": {"a": 11.761, "b": 22.524, "c": 6.886}, "sites": [["Ge", "8a", 0, 0, 0], ["Ge", "16b", 0.1242, 0.1124, 0.2664], ["S", "16b", 0.0498, 0.4258, 0.3033], ["S", "16b", 0.0596, 0.3716, 0.8174], ["S", "16b", 0.0908, 0.2712, 0.4115]], "relaxed_in": "r²SCAN+rVV10", "starting_structure": "a calculated one from the Materials Project"}, "values": {"band_gap_eV": 4.15, "gap_type": "indirect", "valence_top_at": "near k = (0, 0, 0.7)", "conduction_bottom_at": "near k = (0, 0.5, 0.17)", "least_direct_gap_eV": 4.21, "least_direct_gap_at": "near k = (0, 0.5, 0.17)", "numerical_error_eV": 0.06, "quasiparticle_weight_at_valence_top": 0.76, "quasiparticle_weight_at_conduction_bottom": 0.79, "gap_between_the_same_states_in_r²SCAN_eV": 2.75, "gap_between_the_same_states_with_bare_exchange_eV": 10.1, "band_gap_with_spin_orbit_eV": 4.14, "gap_type_with_spin_orbit": "indirect, but nearly direct", "least_direct_gap_with_spin_orbit_eV": 4.2}, "measured": ["Measured on GeS2 (phase not stated): band gap 3.4 eV.", "Measured on GeS2 (amorphous): optical gap 3.15 eV.", "Measured on GeS2 (amorphous, glass): optical gap 3.2 eV (approximate)."], "ground_state": {"method": "r²SCAN+rVV10", "program": "dft", "energy_above_hull_meV_per_atom": 6, "band_gap_eV": 2.72, "magnetic_order": "none"}, "notes_on_the_results": {"notes": ["G₀W₀ starts from r²SCAN without rVV10, whose gap on this structure is 2.74 eV.", "On 15 k-points, with the screening and the empty bands cut off at 100 eV, G₀W₀'s gap is an unconverged 4.13 eV. Extrapolating the mesh, from 8 and 15 points, changes that by +0.04 eV. Extrapolating the basis, by runs with harder PAW files and cutoffs of up to 260 eV on a coarser mesh, and by a remainder that is fitted to higher cutoffs in small cells, changes it by −0.02 eV. An edge lies between the mesh's points, where the correction is interpolated. The numerical error is about ±0.06 eV, mostly from the basis.", "Spin–orbit coupling changes r²SCAN's gap by under 0.02 eV.", "The remaining notes are on the crystal's structure and ground state.", "The crystal lies 6 meV per atom above another structure of this formula, a measured one (COD 1528803) in space group I-42d."]}, "run_times": {"this_property": ["G₀W₀@r²SCAN quasiparticle energies with their ground state, 3 runs (18 atoms): from 21 s (2×2×2 k-mesh, 1,114 bands, 100 eV screening cutoff) to 1.7 min (3 k-points, 2,273 bands, 165 eV screening cutoff) on 16 vCPUs, summing to 3.0 min.", "G₀W₀@r²SCAN quasiparticle energies with their ground state, 2 runs (18 atoms, 3 k-points): 64 s (1,114 bands, 100 eV screening cutoff) and 1.9 min (1,192 bands, 105 eV screening cutoff) on 4 vCPUs (AMD EPYC).", "G₀W₀@r²SCAN quasiparticle energies with their ground state (18 atoms, 3 k-points, 4,420 bands, 260 eV screening cutoff): 2.9 min on 60 vCPUs (AMD EPYC).", "r²SCAN+rVV10 single point with band energies (18 atoms, 20 k-points, bands at 6 k-points): 23 s on 4 vCPUs (Intel Xeon Platinum 8488C).", "r²SCAN single point, 2 runs (18 atoms): 12 s (20 k-points) and 33 s (96 k-points) on 4 vCPUs (AMD EPYC).", "r²SCAN single point with band energies, 2 runs (18 atoms, 20 k-points): 18 s (bands at 55 k-points) and 19 s (bands at 37 k-points) on 16 vCPUs (AMD EPYC).", "r²SCAN single point with band energies, 2 runs (18 atoms, 20 k-points): 11 s (bands at 4 k-points) and 23 s (bands at 20 k-points) on 4 vCPUs.", "r²SCAN+SOC single point with band energies (18 atoms, 20 k-points, with a search for the band edges over many further k-points): 34 s on 16 vCPUs (AMD EPYC).", "r²SCAN+rVV10 single point with band energies (18 atoms, 20 k-points, bands at 4 k-points): 18 s on 4 vCPUs (AMD EPYC).", "Together these used 4.4 vCPU-hours."]}}